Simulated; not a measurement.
{"formula": "Ba6Bi4O", "space_group": "P4/mnc", "property": "orbital make-up of the electronic states", "method": {"name": "r²SCAN+rVV10, with Löwdin's projections of the states", "program": "our DFT code", "known_error": "In our tests on 61 crystals, our DFT code and VASP agreed within 0.05 eV on a centre and 1 point on a share nine times in ten, but another choice of orbitals often changes a share by 10 to 60% of itself, and typically moves a centre by 0.1 eV, or by 0.3 for an early metal's d and 0.7 for a metal's p."}, "notes": ["Our DFT code projects the states on free atoms' orbitals, made orthogonal by Löwdin's method, and our own script averages over energy, so counts and shares are approximate.", "A shell's centre is the mean energy of the middle 80% of its filled states, over all its element's atoms, and its marks are the means around their 10% and 90% points. Its count includes its share of the bonds, so a formally empty shell has one too.", "What a shell has below the lowest energy that is counted, as in the 2s bands of N, O and F, is left out, so its count can be short.", "Energies are from the valence-band top, and states are counted down to −12 eV, or −17 for Ba 5p and Bi 6s. A shell may have gaps between its marks, so its centre is a mean and needn't be a level. Weight in a distant band can pull a mark far out, and the centre too.", "The shares of the highest filled and the lowest empty state are means over any states that are degenerate with them. Those within 0.3 eV can differ, since a flatter band nearby can outweigh that state.", "The rest of the states lies in shells that aren't named, such as most elements' outer s, or in no orbital, as between the atoms. Most metals' empty p shells aren't projected on, so their neighbours' counts and shares take in part of that weight.", "The empty d shell of Ba is projected on for the shares, and not for the counts.", "The d shell of Ba is wide enough to take in part of the neighbours' states, so its weight in the filled states can be too high.", "These states are calculated without spin–orbit coupling, which would split Ba 5p and Bi 6p, and could mix or swap the make-up of the band edges.", "The remaining notes are on the crystal's structure and ground state.", "The ground state's band edges weren't searched for again with spin–orbit coupling, so its gap with that may be too wide. The ground state's two gaps alone don't show whether spin–orbit coupling has inverted the bands.", "Without spin–orbit coupling, the gap in r²SCAN+rVV10 of a compound of Pb, Bi or Po can be far wider than the real one, as it is in PbTe and Bi₂Te₃.", "With spin–orbit coupling a gap in r²SCAN+rVV10 is usually too narrow, unless the bands are inverted, so it needn't be nearer the real one than the gap without.", "r²SCAN+rVV10 can choose the wrong magnetic order, or give one to a crystal that really has none."], "structure": {"cell": {"a": 9.24, "c": 10.032}, "sites": [["Ba", "4e", 0, 0, 0.2407], ["Ba", "8h", 0.1363, 0.3126, 0], ["Bi", "8g", 0.1352, 0.6352, 0.25], ["O", "2a", 0, 0, 0]], "relaxed_in": "r²SCAN+rVV10", "starting_structure": "a calculated one from the Alexandria database"}, "values": {"filled_shells": {"Ba 5p": {"electrons_per_atom": 5.9, "centre_eV": -13.86, "lower_mark_eV": -14.2, "upper_mark_eV": -13.3}, "Bi 6s": {"electrons_per_atom": 1.8, "centre_eV": -10.0, "lower_mark_eV": -10.8, "upper_mark_eV": -9.6}, "Bi 6p": {"electrons_per_atom": 4.5, "centre_eV": -1.47, "lower_mark_eV": -2.4, "upper_mark_eV": -0.5}, "O 2p": {"electrons_per_atom": 5.3, "centre_eV": -3.31, "lower_mark_eV": -3.5, "upper_mark_eV": -2.9}}, "shares_within_0.3_eV_of_the_valence_band_top_percent": {"Bi 6p": 60, "Ba 5d": 31, "Bi 6s": 2, "the rest": 6}, "shares_within_0.3_eV_of_the_conduction_band_bottom_percent": {"Bi 6p": 46, "Ba 5d": 37, "Bi 6s": 3, "the rest": 14}, "shares_of_the_highest_filled_state_percent": {"Bi 6p": 63, "Ba 5d": 30, "Bi 6s": 2, "the rest": 4}, "shares_of_the_lowest_empty_state_percent": {"Ba 5d": 36, "Bi 6p": 29, "Bi 6s": 5, "the rest": 30}}, "ground_state": {"method": "r²SCAN+rVV10", "program": "our DFT code", "energy_above_hull_meV_per_atom": 102, "magnetic_order": "antiferromagnetic"}, "notes_on_the_results": {"notes": ["The highest energy at which Ba 5p holds most of the states is −12.88 eV, and the next band begins 2.15 eV above that."]}, "run_times": {"this_property": ["Our DFT code, r²SCAN+rVV10 single point with density of states, 2 runs (44 atoms, 3×3×3 k-mesh, 6×6×6 k-mesh for the density of states, spin-polarised): 15 min each on 16 vCPUs.", "Of these, the runs added for the analysis of the shells (methods run: r²SCAN+rVV10) used 3.9 vCPU-hours.", "Of these, the runs added for the analysis of the band edges (methods run: r²SCAN+rVV10) used 4.1 vCPU-hours.", "A calculation may also rest on runs that weren't added for it."]}}